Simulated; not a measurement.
{"formula": "Ni4Pt15Cu", "space_group": "P4/mmm", "property": "relaxed structure and formation energy", "method": {"name": "r²SCAN", "program": "our DFT code", "known_error": "On magnetic metals in our tests, it missed measured formation enthalpies by 0.08 eV per atom and volumes by 2% on average. Its competing phases and elements may have used any of our builds. Put on one zero, their energies agreed within 0.13 meV per atom in nine of ten, but about one magnetic run in fifty ended in another state."}, "notes": ["A learned potential took the relaxation's first steps, and DFT finished it. No distortion of lower symmetry was looked for, except any that an order of spins or orbitals brings, so the crystal may be unstable against one.", "The values with spin–orbit coupling rest on a further run, with no atom moved and the spins started along c. All the others leave it out. In our tests on six compounds, our DFT code and VASP differed by 0.01 eV per atom on average in the coupling's effect on the formation energy.", "The hull is built from a list of measured and predicted phases of these elements, in the same method. Most of those were relaxed by a learned potential and then loosely by DFT, which in a few left the potential's cell as it was.", "In our tests the cohesive energies of 22 transition metals missed by 0.4 eV per atom on average, and a compound carries its elements' errors in proportion.", "The states at the Fermi level are averaged over about 0.1 eV.", "A label such as Ni1 counts that element's sites, in the structure's order.", "The formation energy is relative to ferromagnetic fcc Ni, fcc Pt and fcc Cu.", "Our list of phases has no other structure of this formula, so none was compared.", "r²SCAN can give a metal moments that are too large, or that the real one lacks, and can choose the wrong order."], "structure": {"cell": {"a": 3.854, "c": 19.272}, "sites": [["Ni", "2g", 0, 0, 0.2014], ["Ni", "2g", 0, 0, 0.3999], ["Pt", "1c", 0.5, 0.5, 0], ["Pt", "2e", 0, 0.5, 0.5], ["Pt", "2h", 0.5, 0.5, 0.2002], ["Pt", "2h", 0.5, 0.5, 0.4001], ["Pt", "4i", 0, 0.5, 0.1008], ["Pt", "4i", 0, 0.5, 0.3], ["Cu", "1a", 0, 0, 0]], "relaxed_in": "r²SCAN", "before_relaxation": {"source": "a calculated one from the Alexandria database", "space_group": "P4/mmm", "cell": {"a": 3.869, "c": 19.588}, "sites": [["Ni", "2g", 0, 0, 0.2016], ["Ni", "2g", 0, 0, 0.3998], ["Pt", "1c", 0.5, 0.5, 0], ["Pt", "2e", 0, 0.5, 0.5], ["Pt", "2h", 0.5, 0.5, 0.2004], ["Pt", "2h", 0.5, 0.5, 0.4003], ["Pt", "4i", 0, 0.5, 0.1009], ["Pt", "4i", 0, 0.5, 0.3004], ["Cu", "1a", 0, 0, 0]]}}, "values": {"formation_energy_eV_per_atom": -0.097, "energy_above_hull_meV_per_atom": 13, "cohesive_energy_eV_per_atom": 5.48, "band_gap_eV": 0.0, "states_at_fermi_level_per_eV_per_atom": 1.2, "unenhanced_sommerfeld_coefficient_mJ_per_K2_per_mol_of_atoms": 2.82, "density_g_per_cm3": 18.71, "volume_Å3_per_atom": 14.31, "magnetic_order": "antiferromagnetic", "kind_of_order_is_decided_in_this_method": true, "net_moment_μB_per_formula_unit": 0.0, "formation_energy_with_spin_orbit_eV_per_atom": -0.086, "band_gap_with_spin_orbit_eV": 0.0, "states_at_fermi_level_with_spin_orbit_per_eV_per_atom": 1.21, "dimensions_of_bonding": 3, "is_polar": false, "nearest_neighbours_Å": {"Ni–Pt": 2.71, "Pt–Cu": 2.72, "Pt–Pt": 2.72}, "neighbours": {"Ni1 and Ni2": "12 Pt at 2.71 to 2.73 Å [cuboctahedron]", "Pt1": "4 Cu at 2.72 Å and 8 Pt at 2.74 Å [cuboctahedron]", "Pt2, Pt3, Pt4 and Pt6": "8 Pt at 2.72 to 2.73 Å and 4 Ni at 2.71 to 2.73 Å [cuboctahedron]", "Pt5": "8 Pt (6 at 2.72 and 2 at 2.74 Å), 2 Ni at 2.73 Å and 2 Cu at 2.74 Å [cuboctahedron]", "Cu": "12 Pt (4 at 2.72 and 8 at 2.74 Å) [cuboctahedron]"}, "shortest_distances_of_other_pairs_Å": {"Ni–Ni": 3.83, "Cu–Cu": 3.85, "Ni–Cu": 3.88}, "lowest_mixture_of_other_formulas": [{"formula": "Ni2Pt7", "space_group": "P-31m", "share_of_atoms": 0.6, "formation_energy_eV_per_atom": -0.093, "structure_is_from": "Alexandria"}, {"formula": "Pt3Cu", "space_group": "Cmmm", "share_of_atoms": 0.2, "formation_energy_eV_per_atom": -0.141, "structure_is_from": "Alexandria"}, {"formula": "NiPt2", "space_group": "I4/mmm", "share_of_atoms": 0.2, "formation_energy_eV_per_atom": -0.125, "structure_is_from": "Alexandria"}], "energy_above_that_mixture_meV_per_atom": 13}, "notes_on_the_results": {"notes": ["The relaxed crystal is itself among the listed phases, one from Alexandria."]}, "run_times": {"relaxation_and_ground_state": ["The learned potential PET-OMat, first guess at the structure, which DFT may not use (20 atoms): 10 s on 4 vCPUs (AMD EPYC).", "Our DFT code, r²SCAN single point, 2 runs (20 atoms): 24 s (36 k-points, spin-polarised) and 43 s (162 k-points, light settings) on 4 vCPUs (Intel Xeon).", "Our DFT code, r²SCAN single point, 19 runs (spin-polarised): from 14 s (20 atoms, 200 k-points, light settings) to 3.8 min (40 atoms, 432 k-points) on 16 vCPUs, summing to 23 min.", "Our DFT code, r²SCAN relaxation (20 atoms, 128 k-points, spin-polarised, 4 steps): 36 s on 16 vCPUs (Intel Xeon).", "Our DFT code, r²SCAN single point, 13 runs (spin-polarised, light settings): from 49 s (40 atoms, 98 k-points) to 10 min (20 atoms, 162 k-points) on 16 vCPUs, summing to 49 min.", "Our DFT code, r²SCAN single point with band energies (40 atoms, 432 k-points, bands at 62 k-points, spin-polarised): 4.3 min on 16 vCPUs (Intel Xeon).", "Our DFT code, r²SCAN single point with density of states (40 atoms, 36 k-points, 288-point k-mesh for the density of states, spin-polarised): 98 s on 16 vCPUs (Intel Xeon).", "Our DFT code, r²SCAN+SOC single point with density of states (40 atoms, 36 k-points, 288-point k-mesh for the density of states): 5.8 min on 16 vCPUs (Intel Xeon).", "Together these used 23 vCPU-hours."]}}